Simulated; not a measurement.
{"formula": "Ca2Rh2Ga3Sn", "space_group": "Cm", "property": "orbital make-up of the electronic states", "method": {"name": "r²SCAN, with Löwdin's projections of the states", "program": "our DFT code", "known_error": "In our tests on 61 crystals, our DFT code and VASP agreed within 0.05 eV on a centre and 1 point on a share nine times in ten, but another choice of orbitals often changes a share by 10 to 60% of itself, and typically moves a centre by 0.1 eV, or by 0.3 for an early metal's d and 0.7 for a metal's p."}, "notes": ["Our DFT code projects the states on free atoms' orbitals, made orthogonal by Löwdin's method, and our own script averages over energy, so counts and shares are approximate.", "A shell's centre is the mean energy of the middle 80% of its filled states, over all its element's atoms, and its marks are the means around their 10% and 90% points. Its count includes its share of the bonds, so a formally empty shell has one too.", "Energies are from the Fermi level, and states are counted down to −12 eV, or −17 for Ga 4s, Ga 4p, Sn 5s and Sn 5p. A shell may have gaps between its marks, so its centre is a mean and needn't be a level. Weight in a distant band can pull a mark far out, and the centre too.", "Densities of states are of both spins, and are converged to about 5%, except beside narrow peaks and in dips. Those at the Fermi level are averaged over about 0.1 eV, so beside a steep edge they take in its tail.", "The rest of the states lies in shells that aren't named, such as most elements' outer s, or in no orbital, as between the atoms. Most metals' empty p shells aren't projected on, so their neighbours' counts and shares take in part of that weight.", "The empty d shell of Ca is projected on for the shares, and not for the counts.", "The d shell of Ca is wide enough to take in part of the neighbours' states, so its weight at the Fermi level can be too high.", "These states are calculated without spin–orbit coupling, which would split Sn 5p."], "structure": {"cell": {"a": 10.474, "b": 4.225, "c": 7.151, "beta": 90.23}, "sites": [["Ca", "2a", 0, 0, 0], ["Ca", "2a", 0.1297, 0, 0.5221], ["Rh", "2a", 0.2725, 0, 0.0119], ["Rh", "2a", 0.8475, 0, 0.5263], ["Ga", "2a", 0.4035, 0, 0.7143], ["Ga", "2a", 0.7172, 0, 0.8257], ["Ga", "2a", 0.7204, 0, 0.2098], ["Sn", "2a", 0.4203, 0, 0.3171]], "relaxed_in": "r²SCAN", "starting_structure": "a calculated one from the Open Quantum Materials Database"}, "values": {"filled_shells": {"Rh 4d": {"electrons_per_atom": 8.6, "centre_eV": -2.45, "lower_mark_eV": -4.2, "upper_mark_eV": -1.1}, "Ga 4s": {"electrons_per_atom": 1.3, "centre_eV": -6.42, "lower_mark_eV": -8.7, "upper_mark_eV": -2.2}, "Ga 4p": {"electrons_per_atom": 2.3, "centre_eV": -2.78, "lower_mark_eV": -6.9, "upper_mark_eV": -0.4}, "Sn 5s": {"electrons_per_atom": 1.4, "centre_eV": -7.65, "lower_mark_eV": -9.5, "upper_mark_eV": -2.8}, "Sn 5p": {"electrons_per_atom": 2.9, "centre_eV": -2.98, "lower_mark_eV": -6.4, "upper_mark_eV": -0.5}}, "states_at_the_fermi_level_per_eV_per_atom": 0.46, "mean_states_per_eV_per_atom_in_ranges_from_the_fermi_level": {"−1.5 to 0 eV": 0.54, "−0.3 to 0 eV": 0.5, "0 to 0.3 eV": 0.44, "0 to 1.5 eV": 0.36}, "shares_at_the_fermi_level_percent": {"Ga 4p": 34, "Rh 4d": 25, "Ca 3d": 16, "Sn 5p": 11, "Ga 4s": 4, "Sn 5s": 1, "the rest": 7}, "states_at_the_fermi_level_per_eV_per_atom_of_its_element": {"Ca 3d": 0.3, "Rh 4d": 0.47, "Ga 4s": 0.052, "Ga 4p": 0.43, "Sn 5s": 0.049, "Sn 5p": 0.42}}, "ground_state": {"method": "r²SCAN", "program": "our DFT code", "energy_above_hull_meV_per_atom": 41, "magnetic_order": "none"}, "notes_on_the_results": {"notes": ["Within 1.5 eV of the Fermi level the density of states, per eV and atom and averaged over about 0.1 eV, is highest (0.64) at −1.20 eV. Within 1.5 eV of the Fermi level it is lowest (0.28) at the upper end of that range."]}, "run_times": {"this_property": ["Our DFT code, r²SCAN single point with density of states, 2 runs (8 atoms, 405 k-points, 2,601-point k-mesh for the density of states): 68 to 77 s each on 16 vCPUs (AMD EPYC).", "Of these, the runs added for the analysis of the shells (methods run: r²SCAN) used 21 vCPU-minutes.", "Of these, the runs added for the analysis of the Fermi level (methods run: r²SCAN) used 18 vCPU-minutes.", "A calculation may also rest on runs that weren't added for it."]}}